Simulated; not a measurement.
{"formula": "RbPb2CeCl8", "space_group": "P2/m", "property": "band gap", "method": {"name": "HSE06, without phonons or spin–orbit coupling", "program": "dft", "known_error": "We have no test on such magnets, and in our tests on 44 magnetic insulators of 3d metals HSE06 missed the measured gap by 0.7 eV on average."}, "notes": ["Spin–orbit coupling, which is left out, may narrow this gap.", "In our tests on 186 insulators with lead, it took 0.3 eV off the gap in the median, and up to 1.4.", "Coordinates of k are in the reciprocal axes of the conventional cell.", "The remaining notes are on the crystal's structure and ground state.", "r²SCAN+U can choose the wrong magnetic order, or give one to a crystal that really has none."], "caution": "The crystal's structure or ground state is in some doubt; see the notes after the results.", "structure": {"cell": {"a": 6.644, "b": 9.047, "c": 6.817, "beta": 90.7}, "sites": [["Rb", "1a", 0, 0, 0], ["Pb", "2l", 0.5, 0.2462, 0.5], ["Ce", "1b", 0, 0.5, 0], ["Cl", "2m", 0.2698, 0, 0.618], ["Cl", "2n", 0.2467, 0.5, 0.6679], ["Cl", "4o", 0.2467, 0.2819, 0.154]], "relaxed_in": "r²SCAN+U (U = 1 eV on Ce)", "starting_structure": "a calculated one from the Alexandria database"}, "values": {"band_gap_eV": 4.12, "gap_type": "direct", "valence_top_at": "zone-boundary point k = (0.5, 0, 0)", "conduction_bottom_at": "zone-boundary point k = (0.5, 0, 0)", "least_direct_gap_eV": 4.12, "band_gap_with_spin_orbit_eV": null, "sizes_of_the_largest_moments_within_atomic_spheres_μB": {"Ce": 0.98}}, "ground_state": {"method": "r²SCAN+U", "program": "dft", "energy_above_hull_meV_per_atom": 65, "band_gap_eV": 2.11, "band_gap_with_spin_orbit_eV": 1.98, "magnetic_order": "ferromagnetic", "kind_of_order_is_decided_in_this_method": false}, "notes_on_the_results": {"notes": ["Both edges belong to the majority spin.", "HSE06 with spin–orbit coupling isn't set up here for magnets. The change that the coupling makes in r²SCAN+U would leave a gap of 3.99 eV, but what it does to this partly filled shell there needn't hold in HSE06.", "The remaining notes are on the crystal's structure and ground state.", "The magnetic order is undecided, since the lowest states are too close to rank with confidence."]}, "run_times": {"this_property": ["HSE06 single point with band energies (12 atoms, 24 k-points, bands at 4 k-points, spin-polarised): 5.9 min on 16 vCPUs (Intel Xeon)."]}}